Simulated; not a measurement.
{"formula": "Fe2P2O7·2H2O", "space_group": "P2_1/c", "property": "relaxed structure and formation energy", "method": {"name": "r²SCAN+U (U = 2.5 eV on Fe)", "program": "dft", "known_error": "On oxides and halides with a U in our tests, it missed measured formation enthalpies by 0.03 eV per atom and volumes by 1% on average. Its competing phases and elements may have used any of our builds. Put on one zero, their energies agreed within 0.13 meV per atom in nine of ten, but about one magnetic run in fifty ended in another state."}, "notes": ["The hull is built from a list of measured and predicted phases of these elements, in the same method. Most of those were relaxed by a learned potential and then loosely by DFT, which in a few left the potential's cell as it was.", "The energies of the metals with a U, and of O₂, F₂ and Cl₂, each have a shift that is fitted to measured formation enthalpies.", "The formation energy leaves out zero-point energy, which matters with so much hydrogen.", "A label such as Fe1 counts that element's sites, in the structure's order.", "The formation energy is relative to Fe's fitted energy, H₂ molecules, black P (measured enthalpies usually start from red P or else from white P, which lies higher) and O₂'s fitted energy.", "Our list of phases has no other structure of this formula, so none was compared.", "Its gap is called direct or indirect in the zone of the magnetic cell, which is twice as large as the crystal's primitive cell and folds its bands.", "In our tests on oxides, the gap in r²SCAN with a U missed measured ones by 0.5 eV on average, and was about as often too wide as too narrow.", "r²SCAN+U can choose the wrong magnetic order, or give one to a crystal that really has none."], "caution": "Some of these results are doubtful; see the notes after them.", "values": {"formation_energy_eV_per_atom": -1.843, "energy_above_hull_meV_per_atom": 0, "band_gap_eV": 3.43, "gap_is_direct": true, "least_direct_gap_eV": 3.43, "density_g_per_cm3": 3.17, "volume_Å3_per_atom": 9.9, "magnetic_order": "antiferromagnetic", "kind_of_order_is_decided_in_this_method": true, "net_moment_μB_per_formula_unit": 0.0, "dimensions_of_bonding": 3, "is_polar": false, "nearest_neighbours_Å": {"H–O": 0.97, "P–O": 1.51, "Fe–O": 2.02}, "neighbours": {"Fe1 and Fe2": "6 O at 2.02 to 2.21 Å [FeO₆ octahedron, angles 81 to 111°]", "H1 and H4": "1 O at 0.98 Å, facing 1 O at 1.81 to 1.86 Å (O–H···O 167 to 172°)", "H2": "1 O at 0.97 Å, facing 1 O at 2.07 Å (O–H···O 149°)", "H3": "1 O at 0.97 Å, facing 1 O at 2.30 Å (O–H···O 142°)", "P1 and P2": "4 O at 1.51 to 1.61 Å", "O1 and O9": "2 H at 0.97 to 0.98 Å (105 to 106° apart) and 1 Fe at 2.13 to 2.19 Å", "O2, O4, O5 and O8": "1 P at 1.52 to 1.54 Å and 2 Fe at 2.13 to 2.21 Å", "O3 and O7": "1 P at 1.51 Å and 1 Fe at 2.02 to 2.05 Å (P–O–Fe 131 to 132°)", "O6": "2 P at 1.61 Å (125° apart)"}, "shortest_distances_of_other_pairs_Å": {"Fe–Fe": 3.22}, "lowest_mixture_of_other_formulas": [{"formula": "Fe3(PO4)2·4H2O", "space_group": "P2_1/c", "share_of_atoms": 0.368, "formation_energy_eV_per_atom": -1.663, "structure_is_from": "the Materials Project"}, {"formula": "Fe2P2O7", "space_group": "P2_1/c", "share_of_atoms": 0.324, "formation_energy_eV_per_atom": -2.231, "structure_is_from": "the Materials Project"}, {"formula": "Fe(H2PO4)2·2H2O", "space_group": "P2_1/c", "share_of_atoms": 0.309, "formation_energy_eV_per_atom": -1.634, "structure_is_from": "the Materials Project"}], "energy_above_that_mixture_meV_per_atom": -5}, "measured": ["Measured at 297 K: a = 6.400 Å, b = 14.181 Å, c = 9.326 Å and β = 127.66° (Giesber et al., Acta Crystallographica C, 2000; COD 2010793). The relaxed volume is 0.5% larger. In the measured cell, the relaxed fractional coordinates put every atom but H within 0.11 Å of its measured place, and every H within 0.32 Å. A measured place of H is often rough, above all where it was found with X-rays, which hardly see H and put it too near the atom that it is bonded to.", "Measured: volume 9.85 Å³/atom (297 K, diffraction)."], "structure": {"cell": {"a": 6.461, "b": 14.2, "c": 9.271, "beta": 127.66}, "sites": [["Fe", "4e", 0.1864, 0.1107, 0.4209], ["Fe", "4e", 0.2875, 0.7458, 0.8418], ["H", "4e", 0.0158, 0.5503, 0.6825], ["H", "4e", 0.1617, 0.0243, 0.7639], ["H", "4e", 0.3506, 0.601, 0.5222], ["H", "4e", 0.4578, 0.1723, 0.8254], ["P", "4e", 0.1551, 0.1875, 0.0814], ["P", "4e", 0.3827, 0.5848, 0.1449], ["O", "4e", 0.047, 0.5032, 0.2873], ["O", "4e", 0.0665, 0.2018, 0.1996], ["O", "4e", 0.064, 0.6623, 0.6146], ["O", "4e", 0.1913, 0.6433, 0.1516], ["O", "4e", 0.3309, 0.2311, 0.6063], ["O", "4e", 0.3353, 0.0944, 0.1582], ["O", "4e", 0.3202, 0.019, 0.6267], ["O", "4e", 0.4224, 0.6239, 0.0101], ["O", "4e", 0.4742, 0.6507, 0.5527]], "relaxed_in": "r²SCAN+U (U = 2.5 eV on Fe)", "before_relaxation": {"source": "a measured one from the Crystallography Open Database", "space_group": "P2_1/c", "cell": {"a": 6.4, "b": 14.181, "c": 9.326, "beta": 127.66}, "sites": [["Fe", "4e", 0.1825, 0.1099, 0.4199], ["Fe", "4e", 0.298, 0.7474, 0.847], ["H", "4e", 0.035, 0.542, 0.697], ["H", "4e", 0.168, 0.025, 0.79], ["H", "4e", 0.373, 0.611, 0.536], ["H", "4e", 0.401, 0.17, 0.816], ["P", "4e", 0.141, 0.1876, 0.0752], ["P", "4e", 0.3927, 0.5852, 0.1499], ["O", "4e", 0.0311, 0.5021, 0.2811], ["O", "4e", 0.057, 0.205, 0.1943], ["O", "4e", 0.0838, 0.6618, 0.6181], ["O", "4e", 0.1997, 0.642, 0.1585], ["O", "4e", 0.3174, 0.2325, 0.5943], ["O", "4e", 0.3231, 0.0947, 0.154], ["O", "4e", 0.3325, 0.0187, 0.6281], ["O", "4e", 0.4308, 0.6274, 0.0171], ["O", "4e", 0.4918, 0.6498, 0.5611]]}}, "notes_on_the_results": {"notes": ["DFT reaches this structure both by itself and after a learned potential has taken the relaxation's first steps. No distortion of lower symmetry was looked for, except any that an order of spins or orbitals brings, so the crystal may be unstable against one.", "Through its 6 O, each Fe shares edges with 2 Fe, and corners with 5 P. Through its 4 O, each P shares corners with 5 Fe and 1 P (P–O–P 125°).", "The relaxed crystal is itself among the listed phases, one from the Materials Project, and the Materials Project or the COD lists a sample in its space group.", "Occupations of the d shells' natural orbitals, out of 1 for each spin, with U = 2.5 eV on Fe: Fe1, majority 1.00 × 4, 0.99 and minority 0.99, 0.11, 0.07, 0.03, 0.02; Fe2, majority 1.00 × 3, 0.99 × 2 and minority 0.99, 0.10, 0.07, 0.03, 0.02.", "The electrons with a U may settle in several states, and this is the lowest that a search found in this cell."]}, "run_times": {"relaxation_and_ground_state": ["The learned potential PET-OMat, first guess at the structure, which DFT may not use (68 atoms): 18 s on 4 vCPUs (AMD EPYC).", "r²SCAN+U single point, 65 runs: from 9 s (68 atoms, 18 k-points, light settings) to 2.9 min (68 atoms, 64 k-points, spin-polarised) on 16 vCPUs (AMD EPYC), summing to 46 min.", "r²SCAN+U search for the lowest filling of the orbitals, 3 runs (spin-polarised, light settings): from 64 s (136 atoms, 3 k-points) to 5.4 min (68 atoms, 4 k-points) on 16 vCPUs (AMD EPYC), summing to 9.6 min.", "r²SCAN+U relaxation, 2 runs (68 atoms, spin-polarised, 8 steps): 78 s (12 k-points) and 1.7 min (18 k-points) on 16 vCPUs (AMD EPYC).", "r²SCAN+U single point with band energies, 2 runs (136 atoms, 32 k-points, spin-polarised): 2.2 min (bands at 12 k-points) and 2.9 min (bands at 28 k-points) on 16 vCPUs (AMD EPYC).", "Together these used 17 vCPU-hours."]}}